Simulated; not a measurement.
{"series": "dissociative adsorption, as the crystal changes (reaction: BCl₃(g) → BCl₂* + Cl*; face: (001)-2×1; cover of the other sites: H; site: the two atoms of one dimer)", "what_changes": "the crystal", "about": "These values are gathered from the members' own records, and the series may have further members that aren't given here. A pair of members is compared in the methods that have both. The methods disagree on it if two put it in opposite orders, each by more than any stated margin, and it's otherwise too close to tell if one is within that margin. Signs are counted likewise. A percentage is null where the mean size is within the margin. Agreement between methods doesn't show that they're right.", "quantities": [{"quantity": "the reaction energy, in eV", "methods_and_checks": [{"for": ["Ge, at the two atoms of one dimer (bare Ge and bare Ge)"], "about": "Plane-wave PAW DFT on slabs in the DFT code, with no zero-point terms. A learned potential proposed the structures, r²SCAN+rVV10 converged them, and any other method is a single point on those. This sort of step missed our check against measurements. Against 3 measured activation energies of hydrides' and HCl's sticking on Si(001) and Ge(001), with zero-point terms added and the lowest of our mechanisms for each, r²SCAN+rVV10 was off by 0.33 eV on average (98% of their mean size), and too low in each. On the same structures the error was 0.26 eV (77%) in HSE06-D3(BJ), 0.21 eV (62%) in rev-vdW-DF2, 0.19 eV (57%) in RPBE. An apparent activation energy of sticking is only a rough measure of the saddle's energy from the gas. RPBE has no dispersion term, so can put a state that dispersion binds, as it does a large adsorbed molecule, far too high. The methods' agreement is therefore also counted without it."}, {"for": ["Si, at the two atoms of one dimer (bare Si and bare Si)"], "about": "Plane-wave PAW DFT on slabs in the DFT code, with no zero-point terms. A learned potential proposed the structures, r²SCAN+rVV10 converged them, and any other method is a single point on those. This sort of step missed our check against measurements. Against 3 measured activation energies of hydrides' and HCl's sticking on Si(001) and Ge(001), with zero-point terms added and the lowest of our mechanisms for each, r²SCAN+rVV10 was off by 0.33 eV on average (98% of their mean size), and too low in each. On the same structures the error was 0.26 eV (77%) in HSE06-D3(BJ), 0.21 eV (62%) in rev-vdW-DF2, 0.19 eV (57%) in RPBE. An apparent activation energy of sticking is only a rough measure of the saddle's energy from the gas. RPBE has no dispersion term, so can put a state that dispersion binds, as it does a large adsorbed molecule, far too high. The methods' agreement is therefore also counted without it. A value “on a cluster” is a hybrid's on the slab, corrected to the named method on a cluster that is cut from it, and so isn't independent of that hybrid's."}], "members": [{"member": "Ge, at the two atoms of one dimer (bare Ge and bare Ge)", "note": "Its own record lists a doubt.", "r²SCAN+rVV10": -1.61, "HSE06-D3(BJ)": -1.73, "rev-vdW-DF2": -1.25, "RPBE": -0.68}, {"member": "Si, at the two atoms of one dimer (bare Si and bare Si)", "r²SCAN+rVV10": -2.49, "HSE06-D3(BJ)": -2.59, "rev-vdW-DF2": -2.3, "RPBE": -1.64, "ωB97M-V on a cluster": -2.59}], "agreement": {"margin": 0.03, "all methods but RPBE and ωB97M-V on a cluster": {"on_each_member's_sign": {"agree": 2, "disagree": 0}, "on_each_pair's_order": {"agree": 1, "disagree": 0}}, "all methods": {"on_each_member's_sign": {"agree": 2, "disagree": 0}, "on_each_pair's_order": {"agree": 1, "disagree": 0}}, "HSE06-D3(BJ) against r²SCAN+rVV10": {"on_each_member's_sign": {"agree": 2, "disagree": 0}, "on_each_pair's_order": {"agree": 1, "disagree": 0}, "mean_difference": -0.11, "mean_absolute_difference_as_percent_of_the_mean_size": 5.4, "mean_absolute_difference_in_changes_between_members_as_percent_of_their_mean_size": 2.3}, "rev-vdW-DF2 against r²SCAN+rVV10": {"on_each_member's_sign": {"agree": 2, "disagree": 0}, "on_each_pair's_order": {"agree": 1, "disagree": 0}, "mean_difference": 0.275, "mean_absolute_difference_as_percent_of_the_mean_size": 13.4, "mean_absolute_difference_in_changes_between_members_as_percent_of_their_mean_size": 19.3}, "RPBE against r²SCAN+rVV10": {"on_each_member's_sign": {"agree": 2, "disagree": 0}, "on_each_pair's_order": {"agree": 1, "disagree": 0}, "mean_difference": 0.89, "mean_absolute_difference_as_percent_of_the_mean_size": 43.4, "mean_absolute_difference_in_changes_between_members_as_percent_of_their_mean_size": 9.1}}}]}